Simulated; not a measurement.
{"material": "amorphous SiO₂/largely crystalline HfO₂ with an oxide layer of 75% U and 25% Yb", "family": "dipole layers between amorphous silica and largely crystalline hafnia", "design": {"dopant": "U", "codopant": "Yb", "share": 25}, "added_cations_1e14_per_cm2": {"U": 5.44, "Yb": 1.81}, "method": "Learned potentials made this structure. NEP89 quenched the two films, and PET-MAD relaxed them, and then, with every mass set to 25 u, melted the middle of the stack at 5000 K, held it at 3200 K for 4.5 ps, cooled it to 1400 K in 9 ps and then to 100 K, and relaxed it. r²SCAN in VASP at 420 eV (PAW, Γ point, dipole correction) then relaxed it for up to 12 steps, towards 0.12 eV/Å. Atoms tagged 0 stayed where the potentials put them, and those tagged 2 moved as one body. A threshold shift is the vacuum step of a blank, which is the same stack with a layer of HfO₂, less this stack's. The learned potential is poor for open 4f shells, so it melted Lu in place of Yb, and only the DFT relaxation tells the two apart. There Yb is trivalent, with its 4f electrons held in the core, so their levels are left out of the gap. Our DFT code has no PAW file of Eu, Gd or Yb with 4f in the core, so VASP calculated these cells. The undoped ones are our DFT code's.", "check_against_measurements": "This method missed its check: for six elements, differences between mean shifts were 0.32 V off, where 0.25 was allowed and predicting no change gives 0.44. That supports a large change's direction, and not its size. The other quantities are unchecked. No measured shift was compared for U. No measured shift was compared for Yb.", "limits": "There is no silicon channel, gate metal or fixed charge, and the layer was put at the interface by hand. The potentials have no explicit long-range electrostatics. PET-MAD's energies favour large dipoles more than r²SCAN's do, so it probably exaggerates differences between layers. The slab's free faces can set its gap. The melt's height is fixed by an assumed volume for each oxide, which the added thickness mostly repeats.", "note": "This is one small glass. Its step scatters from glass to glass by 0.6 to 1.2 V, depending on the layer, so only the mean of many is a prediction. A state's shares are of its weight inside VASP's PAW spheres, and another division would give other shares.", "zero_of_the_shifts": "The blank only adds HfO₂ to HfO₂, which should shift nothing, yet its vacuum step lies 0.26 ± 0.05 V from that of the stack with no layer, for an unknown cause. So the zero of these shifts is unsure by about that much, and those from the blank were mostly more negative than the measured ones. This layer's mean shift is negative from the blank and positive from the stack with no layer, so the calculation doesn't show which way it moves a threshold.", "threshold_shift_of_all_cells_V": {"mean": -0.079, "standard_error": 0.065, "cells": 127, "mean_from_the_stack_with_no_layer": 0.186}, "r2SCAN": {"vacuum_step_hafnia_less_silica_eV": -2.543, "slab_gap_eV": 1.522, "highest_filled_state_shares": {"Si": 0.01, "O": 0.9, "Hf": 0.0, "U": 0.0, "Yb": 0.09}, "lowest_empty_state_shares": {"Si": 0.0, "O": 0.04, "Hf": 0.01, "U": 0.95, "Yb": 0.0}, "threshold_shift_V": 0.521, "largest_force_left_eV_per_angstrom": 0.345, "dopants": {"U": {"effective_coordination_number": 4.94, "oxygen_bond_angstrom": 2.044, "share_of_its_oxygens_on_Si": 0.14, "share_of_its_oxygens_on_Hf": 0.61}, "Yb": {"effective_coordination_number": 4.42, "oxygen_bond_angstrom": 2.13, "share_of_its_oxygens_on_Si": 0.88, "share_of_its_oxygens_on_Hf": 0.12}}, "Si_O_Si_bridges": 42, "oxygens_on_one_Si": 12, "O_O_bonds": 0}, "structure_from_the_learned_potentials": {"cell_angstrom": [10.5, 10.5, 30.0], "elements": "Si O Si O Si O Si Si O O O Si O Si O O O Si O O O O Si O Si O O O O Si O O O O O O Si Si Si Si Si O O O O O Si O O O O O O O O O Si O O O Si Si O O O Si O Si O O Si Si O O Hf Hf O O Hf O Hf O O O O Hf Hf O Hf O Hf O O Hf O O O O O Hf O Hf O O O O Hf O O O O Hf O O Hf O O Hf Hf O O Hf O Hf Hf O Hf O O O Hf O O O Hf O O O O O O Hf Hf O U O O Yb O O O U O O O O Yb O O O U O O U O U O O U O O O O", "tags": "01010000111111011111110110011001001011101000011110000010000101001101001012122112212112211222111221112121111122121111221112221212122122122212122211111111111111111111111111111", "positions_angstrom": [[3.743, 9.258, 7.159], [3.304, 2.0, 10.691], [0.996, 9.025, 6.318], [5.897, 1.667, 10.713], [5.669, 6.847, 7.325], [3.729, 0.395, 7.373], [1.188, 6.043, 5.998], [9.689, 3.949, 5.767], [5.083, 5.964, 12.573], [2.019, 0.134, 12.329], [7.072, 7.855, 16.496], [8.726, 1.193, 9.172], [1.282, 8.068, 10.405], [10.176, 3.271, 10.717], [6.398, 7.084, 8.75], [7.367, 10.278, 11.936], [1.754, 6.829, 18.841], [6.959, 8.314, 14.952], [0.262, 4.396, 9.706], [8.988, 10.324, 9.935], [6.151, 2.648, 17.649], [8.704, 4.884, 14.221], [3.985, 4.706, 6.12], [9.576, 4.13, 11.942], [8.414, 3.851, 13.026], [5.349, 4.508, 5.194], [6.988, 3.467, 7.028], [8.891, 2.499, 10.097], [5.447, 0.97, 13.291], [10.188, 5.199, 8.432], [9.614, 4.097, 7.394], [10.205, 9.77, 15.073], [8.946, 6.193, 8.717], [3.477, 3.138, 6.358], [0.013, 6.777, 13.48], [4.702, 2.614, 8.44], [5.901, 0.441, 11.769], [4.413, 6.961, 13.682], [4.698, 2.584, 10.094], [4.295, 1.884, 7.055], [5.966, 4.952, 11.637], [2.595, 9.152, 6.01], [4.532, 5.652, 7.37], [8.241, 4.316, 5.061], [0.747, 9.041, 7.928], [0.766, 2.159, 11.136], [9.276, 6.438, 14.412], [7.109, 5.676, 10.735], [8.037, 7.487, 14.065], [8.18, 1.117, 6.023], [0.695, 7.567, 5.651], [9.844, 1.242, 8.033], [0.072, 10.287, 5.829], [0.232, 5.026, 5.181], [1.792, 0.087, 9.724], [2.716, 5.594, 5.594], [6.854, 4.629, 5.876], [5.634, 1.477, 6.243], [7.288, 1.22, 8.434], [3.958, 6.281, 15.074], [9.772, 1.103, 6.381], [8.581, 9.459, 11.23], [5.046, 8.304, 6.822], [3.22, 8.6, 8.552], [4.979, 4.085, 10.676], [7.701, 6.753, 9.678], [6.85, 6.189, 6.386], [1.754, 9.025, 9.222], [0.929, 5.877, 7.609], [10.278, 2.436, 5.583], [1.986, 1.075, 10.984], [7.044, 1.832, 6.938], [2.215, 1.054, 17.156], [3.047, 3.002, 22.926], [5.678, 1.339, 19.466], [1.798, 6.494, 24.512], [5.902, 4.749, 24.936], [4.018, 10.263, 15.33], [0.453, 8.248, 19.558], [0.652, 4.745, 24.939], [1.799, 2.997, 24.512], [4.12, 1.227, 21.284], [8.296, 2.996, 22.926], [9.016, 4.811, 21.205], [9.343, 6.985, 18.993], [9.71, 8.245, 23.408], [7.048, 2.997, 24.513], [5.52, 8.124, 14.13], [2.982, 3.132, 20.88], [0.654, 8.245, 24.932], [4.461, 8.249, 23.408], [5.576, 9.998, 23.123], [4.189, 4.726, 21.351], [8.285, 6.681, 20.725], [3.567, 4.61, 17.26], [0.654, 1.247, 24.935], [8.296, 6.5, 22.926], [9.507, 1.247, 21.357], [2.229, 8.381, 16.413], [3.041, 9.934, 20.78], [3.095, 4.75, 24.884], [5.375, 7.925, 19.463], [0.324, 6.493, 23.123], [4.59, 9.991, 19.47], [4.252, 8.154, 21.169], [4.179, 2.874, 19.255], [8.286, 10.214, 20.672], [9.544, 8.242, 21.246], [0.326, 2.997, 23.122], [3.045, 9.996, 22.924], [1.983, 9.665, 18.96], [9.711, 4.745, 23.409], [4.236, 6.193, 19.307], [6.883, 1.145, 21.136], [8.342, 2.899, 20.851], [4.412, 8.093, 17.664], [8.346, 1.25, 24.884], [1.797, 9.995, 24.509], [3.455, 9.898, 17.273], [5.285, 0.386, 17.393], [7.067, 8.57, 20.446], [9.711, 1.248, 23.408], [5.903, 1.247, 24.938], [7.047, 6.498, 24.511], [8.124, 6.337, 17.41], [3.096, 8.247, 24.883], [2.768, 6.3, 20.748], [3.095, 1.249, 24.877], [8.23, 4.377, 17.653], [8.342, 4.748, 24.881], [4.461, 4.748, 23.409], [6.634, 3.436, 19.957], [8.346, 8.248, 24.884], [8.295, 9.999, 22.927], [8.203, 2.412, 17.601], [5.575, 2.998, 23.124], [3.046, 6.498, 22.926], [5.904, 8.25, 24.935], [7.592, 0.815, 18.859], [0.322, 9.996, 23.122], [9.471, 6.53, 16.022], [4.463, 1.247, 23.407], [7.049, 9.997, 24.513], [5.575, 6.499, 23.121], [9.404, 0.716, 14.372], [1.756, 1.437, 20.254], [1.15, 3.257, 17.582], [0.997, 8.245, 12.426], [1.532, 5.406, 16.022], [8.584, 2.213, 13.322], [7.182, 9.96, 14.927], [0.609, 1.229, 18.612], [7.755, 1.833, 15.716], [1.735, 8.194, 21.084], [9.908, 9.989, 19.313], [3.144, 7.833, 13.108], [3.763, 9.878, 13.22], [9.738, 9.531, 12.353], [6.04, 5.559, 17.052], [2.539, 3.459, 14.251], [5.417, 4.45, 18.442], [8.201, 8.002, 10.598], [6.804, 6.325, 19.375], [2.03, 3.253, 15.93], [6.857, 3.972, 12.589], [2.876, 6.581, 16.878], [4.812, 9.833, 11.449], [9.57, 2.632, 19.214], [5.73, 1.08, 15.463], [0.307, 2.022, 14.806], [1.707, 4.63, 20.688], [9.892, 1.145, 17.132], [4.434, 2.426, 15.628]]}, "structure_after_r2SCAN": {"cell_angstrom": [10.5, 10.5, 30.0], "elements": "Si O Si O Si O Si Si O O O Si O Si O O O Si O O O O Si O Si O O O O Si O O O O O O Si Si Si Si Si O O O O O Si O O O O O O O O O Si O O O Si Si O O O Si O Si O O Si Si O O Hf Hf O O Hf O Hf O O O O Hf Hf O Hf O Hf O O Hf O O O O O Hf O Hf O O O O Hf O O O O Hf O O Hf O O Hf Hf O O Hf O Hf Hf O Hf O O O Hf O O O Hf O O O O O O Hf Hf O U O O Yb O O O U O O O O Yb O O O U O O U O U O O U O O O O", "tags": "01010000111111011111110110011001001011101000011110000010000101001101001012122112212112211222111221112121111122121111221112221212122122122212122211111111111111111111111111111", "positions_angstrom": [[3.743, 9.258, 7.159], [3.37, 1.88, 10.716], [0.996, 9.025, 6.318], [5.934, 1.55, 10.685], [5.669, 6.847, 7.325], [3.729, 0.395, 7.373], [1.188, 6.043, 5.998], [9.689, 3.949, 5.767], [5.082, 5.746, 12.503], [2.088, -0.004, 12.286], [6.941, 7.39, 16.437], [8.725, 1.174, 9.161], [1.271, 8.02, 10.374], [10.234, 3.216, 10.701], [6.398, 7.084, 8.75], [7.426, 10.208, 11.99], [1.652, 6.332, 18.645], [6.854, 7.979, 14.928], [0.264, 4.377, 9.703], [8.942, 10.276, 9.896], [6.049, 2.262, 17.279], [8.708, 4.714, 14.22], [3.985, 4.706, 6.12], [9.662, 4.025, 11.974], [8.47, 3.694, 12.995], [5.349, 4.508, 5.194], [6.988, 3.467, 7.028], [8.925, 2.446, 10.128], [5.427, 0.758, 13.238], [10.188, 5.199, 8.432], [9.614, 4.097, 7.394], [10.199, 9.486, 14.877], [8.946, 6.193, 8.717], [3.477, 3.138, 6.358], [-0.003, 6.624, 13.418], [4.702, 2.614, 8.44], [5.949, 0.309, 11.702], [4.335, 6.678, 13.579], [4.732, 2.481, 10.07], [4.295, 1.884, 7.055], [6.03, 4.806, 11.573], [2.595, 9.152, 6.01], [4.532, 5.652, 7.37], [8.241, 4.316, 5.061], [0.747, 9.041, 7.928], [0.831, 2.106, 11.11], [9.275, 6.273, 14.357], [7.137, 5.6, 10.702], [8.002, 7.28, 14.016], [8.18, 1.117, 6.023], [0.695, 7.567, 5.651], [9.844, 1.242, 8.033], [0.072, 10.287, 5.829], [0.232, 5.026, 5.181], [1.789, 0.047, 9.706], [2.716, 5.594, 5.594], [6.854, 4.629, 5.876], [5.634, 1.477, 6.243], [7.288, 1.22, 8.434], [3.81, 5.912, 14.903], [9.772, 1.103, 6.381], [8.59, 9.396, 11.18], [5.046, 8.304, 6.822], [3.22, 8.6, 8.552], [5.035, 3.965, 10.632], [7.693, 6.71, 9.66], [6.85, 6.189, 6.386], [1.752, 8.993, 9.202], [0.929, 5.877, 7.609], [10.278, 2.436, 5.583], [2.022, 0.998, 10.976], [7.044, 1.832, 6.938], [1.971, 0.426, 16.872], [2.946, 2.476, 22.657], [5.575, 0.844, 19.294], [1.697, 5.968, 24.243], [5.8, 4.223, 24.667], [3.989, 9.886, 15.188], [0.359, 7.754, 19.341], [0.551, 4.219, 24.67], [1.698, 2.47, 24.243], [4.07, 0.734, 21.021], [8.196, 2.47, 22.657], [8.927, 4.283, 20.957], [9.265, 6.469, 18.802], [9.609, 7.718, 23.139], [6.948, 2.471, 24.244], [5.434, 7.801, 14.094], [2.86, 2.624, 20.631], [0.553, 7.719, 24.664], [4.36, 7.722, 23.139], [5.475, 9.472, 22.854], [4.116, 4.204, 21.071], [8.198, 6.162, 20.485], [3.481, 4.164, 17.014], [0.553, 0.721, 24.666], [8.194, 5.974, 22.657], [9.428, 0.705, 21.097], [2.119, 7.928, 16.209], [2.953, 9.435, 20.532], [2.994, 4.224, 24.615], [5.302, 7.434, 19.227], [0.223, 5.967, 22.854], [4.534, 9.447, 19.289], [4.167, 7.598, 20.916], [4.117, 2.4, 19.017], [8.194, 9.705, 20.4], [9.456, 7.732, 20.996], [0.225, 2.471, 22.853], [2.944, 9.47, 22.656], [1.916, 9.156, 18.748], [9.61, 4.219, 23.14], [4.134, 5.714, 19.032], [6.817, 0.633, 20.92], [8.288, 2.365, 20.621], [4.3, 7.632, 17.435], [8.245, 0.724, 24.615], [1.696, 9.469, 24.24], [3.346, 9.408, 17.081], [5.055, 0.066, 17.305], [7.002, 8.04, 20.179], [9.61, 0.721, 23.139], [5.802, 0.721, 24.669], [6.946, 5.972, 24.242], [8.085, 5.865, 17.216], [2.995, 7.721, 24.614], [2.686, 5.806, 20.515], [2.994, 0.722, 24.608], [8.349, 3.92, 17.32], [8.242, 4.222, 24.612], [4.36, 4.222, 23.14], [6.694, 2.841, 19.546], [8.245, 7.721, 24.615], [8.194, 9.472, 22.658], [8.097, 1.996, 17.427], [5.474, 2.471, 22.855], [2.945, 5.971, 22.657], [5.803, 7.724, 24.666], [7.464, 0.314, 18.629], [0.221, 9.47, 22.853], [9.482, 6.376, 15.967], [4.362, 0.721, 23.138], [6.948, 9.471, 24.244], [5.474, 5.973, 22.852], [9.346, 0.45, 14.242], [1.726, 0.92, 19.999], [1.223, 2.689, 17.471], [0.974, 8.122, 12.396], [1.412, 4.942, 15.882], [8.667, 2.056, 13.269], [7.034, 9.624, 14.974], [0.523, 0.749, 18.314], [7.643, 1.5, 15.502], [1.647, 7.698, 20.857], [9.829, 9.495, 19.032], [3.104, 7.592, 12.992], [3.808, 9.607, 13.047], [9.764, 9.463, 12.296], [6.028, 4.982, 16.796], [2.397, 3.204, 13.986], [5.282, 3.978, 18.204], [8.191, 7.936, 10.617], [6.711, 5.774, 19.137], [1.966, 2.824, 15.676], [6.934, 3.826, 12.514], [2.763, 6.135, 16.706], [4.931, 9.65, 11.324], [9.522, 2.104, 18.986], [5.598, 0.768, 15.388], [0.358, 1.684, 14.712], [1.632, 4.139, 20.474], [9.714, 0.76, 16.844], [4.158, 2.045, 15.471]]}, "run_times": ["melt and quench of 2 cells with the learned potential PET-MAD, 64 runs (173 atoms): 2,969 to 5,810 s each on 4 vCPUs (AMD EPYC, Intel Xeon).", "r²SCAN relaxation in VASP, 127 runs (173 atoms): 1,730 to 6,597 s each on 16 vCPUs (AMD EPYC, Intel Xeon).", "HSE06 single point in VASP, 4 runs (173 atoms): 1,782 to 3,195 s each on 16 vCPUs (AMD EPYC, Intel Xeon).", "r²SCAN relaxation in VASP, with no result as it passed its time limit: 24,004 s on 16 vCPUs (Intel Xeon)."]}